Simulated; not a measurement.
{"formula": "Ba3Si4P6", "space_group": "P2_1/m", "property": "point defect", "of": {"defect": "C on P's site", "site": ["P", "4f", 0.2936, 0.0023, 0.1822]}, "method": {"name": "r²SCAN supercell at one k-point, searched from several starting structures in PBEsol, corrected for its size, and set against HSE06's band edges", "program": "VASP 6.6.1, with our DFT code for the band edges and the permittivity, and pydefect 0.10.1 for the correction", "known_error": "Twenty-four acceptors' levels were 0.26 eV from measured ones on average, and mostly too deep; formation energies were 0.5 eV off for Schottky and Frenkel pairs, nearly all in halides, and a like calculation of neutral oxygen vacancies was 0.8 eV off."}, "notes": ["Only the nearest neighbours are listed, so longer bonds may be left out."], "values": {"host_band_gap_eV": 1.08, "stable_charges": [1, -1], "transition_levels": [{"charges": "+1/-1", "above_valence_band_eV": 0.54, "below_conduction_band_eV": 0.55}], "formation_energy_with_fermi_level_at_valence_band_top_eV": {"+1": 2.07, "0": 2.81, "-1": 3.14}, "formation_energy_with_fermi_level_in_mid_gap_eV": 2.6, "growth_for_these_energies": {"favours_the_defect": "most", "chemical_potentials_from_elements_at_0_K_eV": {"C": -0.57, "P": -0.74}, "in_equilibrium_with": ["solid SiC from the Materials Project", "solid Ba₃Si₂P₄ (structure by analogy)"]}, "capture_of_a_carrier": {"charge_before": 0, "captures": "electron", "zero_phonon_line_eV": 0.75, "relaxation_energy_eV": 0.55, "mean_phonon_energy_meV": 35, "huang_rhys_factor": 15.7, "classical_barrier_to_nonradiative_capture_eV": 0.02, "emission_peak_if_radiative_eV": null, "emission_width_at_300_K_eV": null}}, "structure": {"cell": {"a": 7.548, "b": 7.334, "c": 11.597, "beta": 99.36}, "sites": [["Ba", "2e", 0.0016, 0.25, 0.0062], ["Ba", "2e", 0.4124, 0.25, 0.6481], ["Ba", "2e", 0.9083, 0.25, 0.6371], ["Si", "2e", 0.3228, 0.25, 0.2974], ["Si", "2e", 0.8261, 0.25, 0.2974], ["Si", "4f", 0.4773, 0.5785, 0.9097], ["P", "2e", 0.1036, 0.25, 0.413], ["P", "2e", 0.6031, 0.25, 0.4133], ["P", "4f", 0.2024, 0.5022, 0.8178], ["P", "4f", 0.2936, 0.0023, 0.1822]], "relaxed_in": "r²SCAN", "starting_structure": "a measured one from the Crystallography Open Database"}, "ground_state": {"method": "r²SCAN", "program": "our DFT code", "energy_above_hull_meV_per_atom": 0, "magnetic_order": "none"}, "notes_on_the_results": {"notes": ["Charges from +1 to −1 were calculated, in a supercell of 52 atoms whose images lie 10.5 Å apart. There, at one mean-value k-point, away from Γ, VASP relaxed twelve defect structures with PBEsol, and then, with r²SCAN, the best at each charge that the defect held. A relaxation stops, often at its first step in the second functional, once it is predicted to gain under 4 meV more in the first or 8 meV in the second, and that gain is counted. One that runs out of steps may have up to 50 meV left. The size correction (after Kumagai and Oba) uses a static permittivity of 15 to 92 by axis. Of three sites it is on the one that is lowest at a charge of −1, by 0.05 and 0.32 eV in PBEsol. Its other charges were started only there, and on another site its levels may differ. Of the four sites that P has, only three were calculated.", "Aligned by the mean electrostatic potential, HSE06's valence-band top lies 0.29 eV below r²SCAN's, and its conduction-band bottom 0.14 eV above r²SCAN's, whose gap is 0.65 eV with the supercell's settings. Unless it is said below, a deep level stays put while those edges move, so its depth changes by that edge's shift.", "The level (+1/−1) takes more than one electron at once (negative U), and there the charge 0 lies 0.20 eV higher.", "At a charge of −1, it has 2 Si at 1.83 Å, where P had 2 Si at 2.24 Å. At a charge of +1, it has 2 Si at 1.85 to 1.92 Å and 1 P at 1.92 Å, where P had 2 Si at 2.24 Å, and lies 1.3 Å off the site, and one P atom has moved 0.7 Å towards the defect's site.", "At a charge of 0 the defect can capture an electron from the conduction-band bottom, which frees 0.75 eV. The atoms then move, by 4.1 amu^½ Å in mass-weighted distance, and give 0.55 eV to phonons, so the emission peaks at 0.20 eV. Of that relaxation, 0.14 eV is the correction for the cell's size, mostly for the ions' polarisation beyond it. The motion and its forces are only those within the cell. By the forces that set off that motion, the phonons' mean energy is 35 meV, and so the Huang–Rhys factor is 16. That makes the band 0.33 eV wide at half its height in the cold, and 0.43 eV at 300 K. The two states' parabolas cross 0.02 eV up, which is the classical barrier to capture without light. Any error in HSE06's gap passes into these energies. This capture is at the level (0/−1), 0.33 eV above the valence-band top and 0.75 eV below the conduction-band bottom. That isn't among the levels above, since the state at a charge of 0 misses being stable by 0.20 eV where it comes nearest. In that state, with one unpaired electron and 55% of the atoms' spin on one C, it has 2 Si at 1.85 Å, where P had 2 Si at 2.24 Å, and lies 0.4 Å off the site. Stiff modes rule the phonons' mean energy, so the Huang–Rhys factor is a lower bound. By these energies so much of what the capture frees goes to phonons that it would hardly give light, so its peak and width are only for information. In our tests in GaN, this method's emission peaks were 0.15 to 0.9 eV too low.", "The remaining notes are on the crystal's structure and ground state.", "At its size, the gap in r²SCAN is typically 20 to 40% too narrow, by our tests, and can be under half the real one."]}, "run_times": {"this_property": ["Our DFT code, r²SCAN single point (26 atoms, 18 k-points): 10 s on 4 vCPUs (Intel Xeon 6975P-C).", "Our DFT code, HSE06 single point with band energies (26 atoms, 24 k-points, bands at 1 k-point): 2.7 min on 32 vCPUs (Intel Xeon).", "Our DFT code, r²SCAN single point with band energies (26 atoms, 32 k-points, bands at 4 k-points): 23 s on 4 vCPUs (Intel Xeon Platinum 8488C).", "Our DFT code, r²SCAN DFPT Γ-point phonons, permittivity and Born charges with their ground state (26 atoms, 60 k-points, further k-points of its own for the field's response): 5.7 min on 16 vCPUs (AMD EPYC).", "Our DFT code, r²SCAN DFPT Γ-point phonons with their ground state (26 atoms, 224 k-points): 13 s on one H100 GPU.", "pydefect, finite-size charge corrections, 29 runs: 2 to 6 s each on 4 vCPUs (AMD EPYC), summing to 1.7 min.", "Its runs, timed or not, include those on the perfect crystal, and any on an element, but not those behind its hull of competing phases."]}}